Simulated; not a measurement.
{"formula": "Ni12Al3Sn", "space_group": "P4/mmm", "property": "magnetic ground state among collinear orders", "method": {"name": "r²SCAN", "program": "dft", "known_error": "On metals of V to Ni other than oxides and halides in our tests, it told rightly whether a magnet has a net moment or is an antiferromagnet in 82 of 96, made strong magnets' net moments 14% too large on average, and gave moments to 13 of 22 that have no magnetic order. Its competing phases and elements may have used any of our builds. Put on one zero, their energies agreed within 0.13 meV per atom in nine of ten, but about one magnetic run in fifty ended in another state."}, "notes": ["The moments are spins alone, and a site's is that within a sphere whose radius is about 0.4 of its atom's shortest bond.", "A label such as Ni1 counts that element's sites, in the structure's order.", "The values with spin–orbit coupling rest on a further run, with no atom moved and the spins started along c. All the others leave it out.", "Moments that are too large can reverse the polarisation's sign, as they do in iron.", "In our tests r²SCAN made most magnetic metals' net moments too large, a few by over half. A weak moment can be several times too large, and even a large one may not be real."], "caution": "Some of these results are doubtful; see the notes after them.", "structure": {"cell": {"a": 3.578, "c": 14.209}, "sites": [["Ni", "1a", 0, 0, 0], ["Ni", "1b", 0, 0, 0.5], ["Ni", "2g", 0, 0, 0.2443], ["Ni", "4i", 0, 0.5, 0.1219], ["Ni", "4i", 0, 0.5, 0.365], ["Al", "1c", 0.5, 0.5, 0], ["Al", "2h", 0.5, 0.5, 0.2435], ["Sn", "1d", 0.5, 0.5, 0.5]], "relaxed_in": "r²SCAN", "starting_structure": "a calculated one, made by putting other elements into a structure from the Materials Project or the Crystallography Open Database and relaxing it with the learned potential PET-OMat"}, "values": {"magnetic_order": "ferromagnetic", "kind_of_order_is_decided_in_this_method": false, "net_moment_μB_per_formula_unit": 3.01, "magnetisation_T": 0.19, "site_moments_μB": {"Ni1": 0.37, "Ni2": 0.05, "Ni3": 0.41, "Ni4": 0.37, "Ni5": 0.24, "Al1": -0.03}, "spin_polarisation_at_fermi_level_percent": -62, "with_spin_orbit": {"sizes_of_spin_moments_μB": {"Ni": {"from": 0.03, "to": 0.38}}, "net_spin_moment_μB_per_formula_unit": 2.82}, "without_it_on_the_same_k_points": {"sizes_of_spin_moments_μB": {"Ni": {"from": 0.03, "to": 0.39}}, "net_spin_moment_μB_per_formula_unit": 2.84}, "list_of_orders": [{"order": "spins opposed in none of the Ni1–Ni4 pairs at 2.49 Å, none of the Ni3–Ni4 pairs at 2.49 Å and all of the Ni5–Ni5 pairs at 3.84 Å", "energy_meV_per_magnetic_atom": -0.4}, {"order": "parallel spins", "energy_meV_per_magnetic_atom": 0}, {"order": "spins opposed in half of the Ni1–Ni4 pairs at 2.49 Å, none of the Ni3–Ni4 pairs at 2.49 Å and all of the Ni5–Ni5 pairs at 3.84 Å", "energy_meV_per_magnetic_atom": 6.5}]}, "ground_state": {"method": "r²SCAN", "program": "dft", "energy_above_hull_meV_per_atom": 10}, "notes_on_the_results": {"notes": ["By their coarse meshes of k-points, the list's energies can be several meV off.", "The polarisation is averaged over about 0.1 eV, and is negative since it favours the minority spin.", "The magnetic order is undecided, since the lowest states are too close to rank with confidence. One of them has opposed spins and no net moment, and the values are for another. DFT often gives a metal weak moments that the real one lacks, so this one's may not be real.", "This is the lowest state found from 37 collinear starts. The list's distances and energies, per magnetic atom, are from rougher runs with fewer k-points, on the structure relaxed from parallel spins. With the full k-points, and relaxed only where that promised a gain, the best other state lies 0.1 meV per magnetic atom higher. The list leaves out further states, from +16.1 up. The atoms that count as magnetic here are 11/12 of the Ni."]}}